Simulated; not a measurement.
{"formula": "Au(O2)Cl", "space_group": "C2/c", "property": "effective masses", "method": {"name": "r²SCAN+rVV10 without spin–orbit coupling or phonons, as the bare bands' conductivity masses, averaged over each edge's carriers at 300 K", "program": "The DFT code and BoltzTraP2 26.3.1"}, "notes": ["A carrier's mass is the harmonic mean over directions.", "The distance to the next band is the least at one k-point, among the states within 0.1 eV of the edge.", "Spin–orbit coupling on its heavy atoms can change the masses markedly.", "Coordinates of k are in the reciprocal axes of the conventional cell.", "The remaining notes are on the crystal's structure and ground state.", "With spin–orbit coupling a gap in r²SCAN+rVV10 is usually too narrow, so it needn't be nearer the real one than the gap without."], "caution": "Some of these results are doubtful; see the notes after them.", "values": {"electron_mass_mₑ": 1.8, "electron_masses_by_direction_mₑ": {"normal to the ab plane": 0.88, "along b": 3.0, "along a": 4.4}, "electron_mass_within_layers_mₑ": 1.5, "electron_density_of_states_mass_mₑ": 2.8, "effective_density_of_conduction_states_at_300_K_per_cm3": 1.2e+20, "conduction_bottom_at": "near k = (0.36, 1, −0.01)", "distance_to_the_next_conduction_band_eV": 0.85, "hole_mass_mₑ": 0.56, "hole_masses_by_direction_mₑ": {"at 8° from the normal to the bc plane": 0.32, "at 8° from c": 0.71, "along b": 1.2}, "hole_mass_within_layers_mₑ": 0.44, "hole_density_of_states_mass_mₑ": 0.79, "effective_density_of_valence_states_at_300_K_per_cm3": 1.8e+19, "valence_top_at": "zone-boundary point k = (0, 1, 0)", "distance_to_the_next_valence_band_eV": 0.3}, "structure": {"cell": {"a": 4.774, "b": 18.263, "c": 3.411, "beta": 93.23}, "sites": [["Au", "4c", 0.25, 0.25, 0], ["Cl", "4e", 0, 0.6473, 0.25], ["O", "8f", 0.1265, 0.0368, 0.7598]], "relaxed_in": "r²SCAN+rVV10", "starting_structure": "a calculated one from the Alexandria database"}, "ground_state": {"method": "r²SCAN+rVV10", "program": "dft", "energy_above_hull_meV_per_atom": 186, "magnetic_order": "none"}, "notes_on_the_results": {"notes": ["The gap of these bands, 0.33 eV, is well under HSE06's with spin–orbit coupling, 0.78, so their edges may be other states than the real ones, or have other shapes.", "The remaining notes are on the crystal's structure and ground state.", "In r²SCAN+rVV10, a gap as narrow as this crystal's is often half the real one, or less."], "on_the_method": {"known_error": "These bands' gap is far from HSE06's, which our tests don't cover, and a light band's mass can then be off by a factor of two or more."}}, "run_times": {"this_property": ["r²SCAN+rVV10 single point with band energies, 5 runs (8 atoms, 140 k-points): from 4 s (bands at 124 k-points) to 9 s (bands at 320 k-points) on 16 vCPUs, summing to 34 s.", "r²SCAN+rVV10 single point with band energies (8 atoms, 140 k-points, bands at 1 k-point): 5 s on 4 vCPUs (AMD EPYC).", "BoltzTraP2, band interpolation and Boltzmann transport (8 atoms, 3 bands, 638 irreducible k-points): 9 s on 4 vCPUs (AMD EPYC).", "Together these used 10 vCPU-minutes."]}}